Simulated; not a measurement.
{"formula": "Y8C3Se4S", "space_group": "R-3m", "property": "Bader charges", "method": {"name": "r²SCAN, with Bader's analysis of the density", "program": "our DFT code", "known_error": "In our tests on over 100 crystals, our DFT code's and VASP's mean charges of an element differed by 0.01 e in the median, and by about 0.3 e at most, in perchlorates, where our DFT code's match a calculation with all the electrons."}, "notes": ["A Bader charge is not an oxidation state: in a salt it's usually smaller, and in an alloy it also counts how the atoms share the space.", "Our own script averages the atoms' charges, and gives any maximum of the density on a bond between two like atoms of a non-metal or metalloid to those atoms.", "Electrons between the atoms, as in an electride, count as an atom's unless the density has a maximum there."], "values": {"mean_charges_e": {"Y": 1.81, "C": -2.34, "Se": -1.46, "S": -1.61}, "mean_basin_volumes_Å3": {"Y": 14.9, "C": 22.1, "Se": 30.3, "S": 25.7}}, "structure": {"cell": {"a": 7.654, "c": 19.651}, "sites": [["Y", "6c", 0, 0, 0.2354], ["Y", "18h", 0.1567, 0.8433, 0.0967], ["C", "9d", 0.5, 0, 0.5], ["Se", "3a", 0, 0, 0], ["Se", "9e", 0.5, 0, 0], ["S", "3b", 0, 0, 0.5]], "relaxed_in": "r²SCAN", "starting_structure": "a calculated one from the Alexandria database"}, "ground_state": {"method": "r²SCAN", "program": "our DFT code", "energy_above_hull_meV_per_atom": 3, "magnetic_order": "none"}, "run_times": {"this_property": ["Our DFT code, r²SCAN single point with Bader charges (16 atoms, 9×9×9 k-mesh): 19 s on 16 vCPUs (AMD EPYC)."]}}